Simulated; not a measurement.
{"formula": "Au7GaBi2", "space_group": "P-4m2", "property": "electric field gradients and quadrupole couplings", "method": {"name": "r²SCAN", "program": "dft", "known_error": "These runs use's own PAW data, which differ from the ground state's."}, "notes": ["Spin–orbit coupling is left out, which can move the gradients at and beside Au and Bi. In our tests it moved some heavy elements' by next to nothing, and Bi's in Bi₂Se₃ by over half."], "values": {"sites": {"Au1": {"Vzz_1e21_V_per_m2": 13.4, "asymmetry": 0.0, "isotope": "197Au", "quadrupole_coupling_size_MHz": 177, "highest_NQR_line_MHz": 88.5}, "Au2": {"Vzz_1e21_V_per_m2": 13.6, "asymmetry": 0.0, "isotope": "197Au", "quadrupole_coupling_size_MHz": 179, "highest_NQR_line_MHz": 89.7}, "Au3": {"Vzz_1e21_V_per_m2": -6.97, "asymmetry": 0.0, "isotope": "197Au", "quadrupole_coupling_size_MHz": 92.2, "highest_NQR_line_MHz": 46.1}, "Au4": {"Vzz_1e21_V_per_m2": -20.7, "asymmetry": 0.02, "isotope": "197Au", "quadrupole_coupling_size_MHz": 274, "highest_NQR_line_MHz": 137}, "Au5": {"Vzz_1e21_V_per_m2": -16.6, "asymmetry": 0.61, "isotope": "197Au", "quadrupole_coupling_size_MHz": 220, "highest_NQR_line_MHz": 116}, "Ga": {"Vzz_1e21_V_per_m2": 2.99, "asymmetry": 0.0, "isotope": "69Ga", "quadrupole_coupling_size_MHz": 12.4, "highest_NQR_line_MHz": 6.19}, "Bi": {"Vzz_1e21_V_per_m2": -13.9, "asymmetry": 0.24, "Vzz_axis": "along c", "isotope": "209Bi", "quadrupole_coupling_size_MHz": 142, "highest_NQR_line_MHz": 23.5}}}, "structure": {"cell": {"a": 3.892, "c": 13.744}, "sites": [["Au", "1a", 0, 0, 0], ["Au", "1b", 0.5, 0.5, 0], ["Au", "1c", 0.5, 0.5, 0.5], ["Au", "2g", 0, 0.5, 0.1519], ["Au", "2g", 0, 0.5, 0.3542], ["Ga", "1d", 0, 0, 0.5], ["Bi", "2g", 0, 0.5, 0.7489]], "relaxed_in": "r²SCAN", "starting_structure": "a calculated one from the Alexandria database"}, "ground_state": {"method": "r²SCAN", "program": "dft", "energy_above_hull_meV_per_atom": 80, "magnetic_order": "none"}, "notes_on_the_results": {"notes": ["The gradients are for atoms at rest. Vzz is the tensor's principal value of largest size. A coupling is the size of eQVzz/h, for the isotope's tabulated quadrupole moment Q (Stone, IAEA, INDC(NDS)-0833, 2021, and for Bi arXiv:2503.19488). A site's number counts its element's sites in the structure's order.", "By Löwdin's projections in the DFT code, Bi's p orbital along the axis of Vzz holds 1.09 electrons, and the two across it 1.03 each on average. These counts move charge from anions to cations, so they compare only between sites with like neighbours, and to about 0.03 electron. In our tests an imbalance of under 0.2 electron followed the gradient poorly.", "The gradient at Au1, Au2, Au3, Au4 and Au5 is less sure than the known error says. Those of linear gold(I) were 11 to 38% too small, and those of square-planar gold(III) up to 1.9 mm/s off, most of all where the measured one is near zero.", "At Au1, Au2, Au3, Au4, Au5 and Ga, a coarser mesh of k-points may change the gradient by up to a quarter, or by 0.04 × 10²¹ V/m² where it is small."]}, "run_times": {"this_property": ["r²SCAN single point with electric field gradients (10 atoms, 1,800 k-points): 3.1 min on 4 vCPUs (Intel Xeon).", "r²SCAN single point with electric field gradients on a coarser k-mesh as a check (10 atoms, 864 k-points): 30 s on 4 vCPUs (Intel Xeon).", "r²SCAN single point (10 atoms, 486 k-points): 97 s on 4 vCPUs (Intel Xeon).", "Together these used 21 vCPU-minutes."]}}